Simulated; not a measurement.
{"formula": "(PCl6)(P5N4Cl12)", "space_group": "P2_1/m", "property": "Bader charges", "method": {"name": "r²SCAN+rVV10, with Bader's analysis of the density", "program": "our DFT code", "known_error": "In our tests on over 100 crystals, our DFT code's and VASP's mean charges of an element differed by 0.01 e in the median, and by about 0.3 e at most, in perchlorates, where our DFT code's match a calculation with all the electrons."}, "notes": ["Sites are numbered by element in the order of the structure's list, and are given only where an element's atoms differ by 0.05 e or more.", "A Bader charge is not an oxidation state: in a salt it's usually smaller, and in an alloy it also counts how the atoms share the space.", "Our own script averages the atoms' charges, and gives any maximum of the density on a bond between two like atoms of a non-metal or metalloid to those atoms.", "The remaining notes are on the crystal's structure and ground state.", "In a crystal of molecules, the gap in r²SCAN+rVV10 was typically 35 to 45% narrower than by G₀W₀ in our tests."], "values": {"mean_charges_e": {"P": 3.07, "N": -2.13, "Cl": -0.55}, "charges_of_unlike_sites_e": {"P1": 2.12, "P2": 3.15, "P3": 3.74, "P4": 3.14, "P5": 3.15, "Cl1": -0.59, "Cl2": -0.59, "Cl3": -0.58, "Cl4": -0.49, "Cl5": -0.49, "Cl6": -0.59, "Cl7": -0.48, "Cl8": -0.58, "Cl9": -0.58, "Cl10": -0.58}, "mean_basin_volumes_Å3": {"P": 5.3, "N": 18.6, "Cl": 30.7}}, "structure": {"cell": {"a": 7.659, "b": 21.291, "c": 8.285, "beta": 90.8}, "sites": [["P", "2a", 0, 0, 0], ["P", "2e", 0.0795, 0.25, 0.5349], ["P", "2e", 0.4535, 0.25, 0.5761], ["P", "2e", 0.4959, 0.25, 0.9342], ["P", "4f", 0.4681, 0.6204, 0.5069], ["N", "2e", 0.2695, 0.25, 0.4786], ["N", "2e", 0.4116, 0.25, 0.7663], ["N", "4f", 0.4319, 0.6902, 0.4739], ["Cl", "2e", 0.3134, 0.25, 0.1012], ["Cl", "2e", 0.9237, 0.25, 0.3416], ["Cl", "4f", 0.0104, 0.1761, 0.6669], ["Cl", "4f", 0.0209, 0.5205, 0.2546], ["Cl", "4f", 0.0327, 0.0993, 0.0502], ["Cl", "4f", 0.2568, 0.58, 0.5931], ["Cl", "4f", 0.2791, 0.51, 0.9812], ["Cl", "4f", 0.3442, 0.1015, 0.331], ["Cl", "4f", 0.3531, 0.6762, 0.0117], ["Cl", "4f", 0.4655, 0.07, 0.6853]], "relaxed_in": "r²SCAN+rVV10", "starting_structure": "a measured one from the Crystallography Open Database"}, "ground_state": {"method": "r²SCAN+rVV10", "program": "our DFT code", "energy_above_hull_meV_per_atom": 10, "magnetic_order": "none"}, "notes_on_the_results": {"notes": ["The basins leave out 3% of the cell, where the density is under 0.001 electrons per bohr³."]}, "run_times": {"this_property": ["Our DFT code, r²SCAN+rVV10 single point with Bader charges (56 atoms, 30 k-points): 48 s on 16 vCPUs (Intel Xeon)."]}}